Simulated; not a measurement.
{"formula": "Na2MoReO6", "space_group": "P2_1/c", "property": "relaxed structure and formation energy", "method": {"name": "r²SCAN+U (U = 2.7 eV on Mo)", "program": "dft", "known_error": "On oxides and halides with a U in our tests, it missed measured formation enthalpies by 0.03 eV per atom and volumes by 1% on average. Its competing phases and elements may have used any of our builds. Put on one zero, their energies agreed within 0.13 meV per atom in nine of ten, but about one magnetic run in fifty ended in another state."}, "notes": ["A learned potential took the relaxation's first steps, and DFT finished it. No distortion of lower symmetry was looked for, except any that an order of spins or orbitals brings, so the crystal may be unstable against one.", "The values with spin–orbit coupling rest on a further run, with no atom moved and the spins started along c. All the others leave it out.", "The hull is built from a list of measured and predicted phases of these elements, in the same method. Most of those were relaxed by a learned potential and then loosely by DFT, which in a few left the potential's cell as it was.", "The energies of the metals with a U, and of O₂, F₂ and Cl₂, each have a shift that is fitted to measured formation enthalpies.", "A label such as O1 counts that element's sites, in the structure's order.", "The formation energy is relative to bcc Na, Mo's fitted energy, hcp Re and O₂'s fitted energy.", "Our list of phases has no other structure of this formula, so none was compared.", "Its gap is called direct or indirect in the zone of the magnetic cell, which is twice as large as the crystal's primitive cell and folds its bands.", "The gap in r²SCAN+U may be too narrow, but a U on Mo or W can also open a gap in a crystal that is really a metal.", "r²SCAN+U can choose the wrong magnetic order, or give one to a crystal that really has none."], "caution": "Some of these results are doubtful; see the notes after them.", "values": {"formation_energy_eV_per_atom": -2.041, "energy_above_hull_meV_per_atom": 4, "band_gap_eV": 0.69, "gap_is_direct": false, "least_direct_gap_eV": 0.73, "density_g_per_cm3": 6.17, "volume_Å3_per_atom": 11.41, "magnetic_order": "antiferromagnetic", "kind_of_order_is_decided_in_this_method": true, "net_moment_μB_per_formula_unit": 0.0, "formation_energy_with_spin_orbit_eV_per_atom": -2.034, "band_gap_with_spin_orbit_eV": 0.58, "dimensions_of_bonding": 3, "is_polar": false, "nearest_neighbours_Å": {"Re–O": 1.88, "Mo–O": 2.03, "Na–O": 2.4}, "neighbours": {"Na": "10 O at 2.40 to 3.03 Å [2 more O at 3.17 Å]", "Mo": "6 O (4 at 2.03 and 2 at 2.04 Å) [MoO₆ octahedron]", "Re": "6 O at 1.88 Å [ReO₆ octahedron]", "O1": "1 Re at 1.88 Å, 1 Mo at 2.03 Å (Re–O–Mo 159°) and 4 Na (2 at 2.40 to 2.56 and 2 at 2.96 to 3.03 Å)", "O2": "1 Re at 1.88 Å, 1 Mo at 2.03 Å (Re–O–Mo 159°) and 3 Na (1 at 2.42, 1 at 2.67 and 1 at 2.69 Å)", "O3": "1 Re at 1.88 Å, 1 Mo at 2.04 Å (Re–O–Mo 158°) and 3 Na (1 at 2.42, 1 at 2.67 and 1 at 2.69 Å)"}, "shortest_distances_of_other_pairs_Å": {"Na–Re": 3.23, "Na–Mo": 3.23, "Na–Na": 3.81, "Mo–Re": 3.85}, "lowest_mixture_of_other_formulas": [{"formula": "Na2MoO4", "space_group": "Fd-3m", "share_of_atoms": 0.467, "formation_energy_eV_per_atom": -2.158, "structure_is_from": "the Materials Project"}, {"formula": "NaReO4", "space_group": "I4_1/a", "share_of_atoms": 0.4, "formation_energy_eV_per_atom": -2.082, "structure_is_from": "the Materials Project"}, {"formula": "MoO2", "space_group": "P4_2/mnm", "share_of_atoms": 0.1, "formation_energy_eV_per_atom": -2.052, "structure_is_from": "the Materials Project"}, {"formula": "Re", "share_of_atoms": 0.033}], "energy_above_that_mixture_meV_per_atom": 4}, "structure": {"cell": {"a": 5.42, "b": 5.47, "c": 9.416, "beta": 125.13}, "sites": [["Na", "4e", 0.2548, 0.0252, 0.75], ["Mo", "2a", 0, 0, 0], ["Re", "2d", 0.5, 0, 0.5], ["O", "4e", 0.1966, 0.0111, 0.2599], ["O", "4e", 0.257, 0.7066, 0.0315], ["O", "4e", 0.3278, 0.2256, 0.0328]], "relaxed_in": "r²SCAN+U (U = 2.7 eV on Mo)", "before_relaxation": {"source": "a calculated one from the Open Quantum Materials Database", "space_group": "P2_1/c", "cell": {"a": 5.404, "b": 5.454, "c": 9.399, "beta": 125.09}, "sites": [["Na", "4e", 0.2554, 0.0257, 0.75], ["Mo", "2a", 0, 0, 0], ["Re", "2d", 0.5, 0, 0.5], ["O", "4e", 0.1993, 0.0073, 0.2514], ["O", "4e", 0.2467, 0.718, 0.0265], ["O", "4e", 0.3095, 0.221, 0.0265]]}}, "notes_on_the_results": {"notes": ["Through its 10 O, Na shares faces with 2 Na, 2 Mo and 2 Re, edges with 4 Na, 2 Mo and 2 Re, and corners with 8 Na. Through its 6 O, Mo shares faces with 4 Na, edges with 4 Na, and corners with 6 Re. Through its 6 O, Re shares faces with 4 Na, edges with 4 Na, and corners with 6 Mo.", "In its magnetic order, a distortion shifts atoms by up to 0.01 Å, which is averaged out in the structure that is given.", "Occupations of the d shells' natural orbitals, out of 1 for each spin, with U = 2.7 eV on Mo: Mo, majority 0.86 × 2, 0.84, 0.31 × 2 and minority 0.29 × 2, 0.18, 0.17 × 2.", "Its band edges weren't searched for again with spin–orbit coupling, so its gap with that may be too wide."]}, "run_times": {"relaxation_and_ground_state": ["The learned potential PET-MAD, first guess at the structure, which DFT may not use (20 atoms): 17 s on 4 vCPUs (Intel Xeon).", "r²SCAN+U single point (20 atoms, 36 k-points, spin-polarised): 30 s on 4 vCPUs (Intel Xeon).", "r²SCAN+U single point, 23 runs: from 5 s (20 atoms, 36 k-points, spin-polarised) to 2.1 min (40 atoms, 60 k-points, spin-polarised, light settings) on 16 vCPUs, summing to 16 min.", "r²SCAN+U search for the lowest filling of the orbitals, 2 runs (20 atoms, 12 k-points, spin-polarised, light settings): 1.8 to 4.8 min each on 4 vCPUs (Intel Xeon).", "r²SCAN+U single point (20 atoms, 36 k-points, spin-polarised): 2.6 min on 16 vCPUs (Intel Xeon).", "r²SCAN+U relaxation, 7 runs: from 44 s (20 atoms, 180 k-points, 7 steps) to 4.9 min (20 atoms, 392 k-points, spin-polarised, 8 steps) on 16 vCPUs (Intel Xeon), summing to 17 min.", "r²SCAN+U single point with band energies, 4 runs (40 atoms, spin-polarised): from 96 s (100 k-points, bands at 15 k-points) to 5.1 min (100 k-points, bands at 197 k-points) on 16 vCPUs (Intel Xeon), summing to 13 min.", "r²SCAN+U+SOC single point with band energies (40 atoms, 36 k-points, bands at 16 k-points): 4.9 min on 16 vCPUs (Intel Xeon).", "Together these used 15 vCPU-hours."]}}